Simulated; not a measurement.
{"formula": "SrCa2MgBr8", "space_group": "P2/m", "property": "refractive index and optical absorption", "method": {"name": "r²SCAN+rVV10 by independent particles, moved to HSE06's gap, without excitons, local fields, phonons or spin–orbit coupling", "program": "dft", "known_error": "In our tests on 54 crystals with direct gaps over 1.2 eV, it missed the refractive index measured below the gap by 3% on average, while Abbe numbers were about a quarter too high, and absorption near the edge was often only half the measured."}, "notes": ["The onsets rest on HSE06's gap, which is too narrow in such halides, and leave out excitons, which lower a real edge and so take back part of that error. In our tests on five, that gap lay from 1.5 eV under the measured edge of absorption to 0.3 above it.", "The remaining notes are on the crystal's structure and ground state.", "The gap of a halide in r²SCAN+rVV10 is typically 25 to 35% too narrow, by our tests."], "caution": "Some of these results are doubtful; see the notes after them.", "values": {"refractive_index_at_long_wavelengths": 1.79, "electronic_permittivity": 3.19, "refractive_index_at_589_nm": 1.82, "refractive_index_at_589_nm_by_polarisation": {"at 19° from a": 1.81, "at 19° from c": 1.81, "along b": 1.83}, "birefringence_at_long_wavelengths": 0.022, "birefringence_at_589_nm": 0.023, "abbe_number": 34, "onset_of_direct_absorption_at_1_per_μm_eV": 5.43, "onset_above_band_gap_eV": 0.12, "onset_of_direct_absorption_at_10_per_μm_eV": 6.25, "direct_absorption_at_589_nm_per_μm": 0, "efficiency_of_an_ideal_solar_cell_0.5_μm_thick_by_direct_absorption_percent": 0.0}, "structure": {"cell": {"a": 6.467, "b": 8.592, "c": 6.826, "beta": 90.46}, "sites": [["Sr", "1a", 0, 0, 0], ["Ca", "2l", 0.5, 0.2611, 0.5], ["Mg", "1b", 0, 0.5, 0], ["Br", "2m", 0.2638, 0, 0.6415], ["Br", "2n", 0.2448, 0.5, 0.6708], ["Br", "4o", 0.2391, 0.2773, 0.1539]], "relaxed_in": "r²SCAN+rVV10", "starting_structure": "a calculated one from the Alexandria database"}, "ground_state": {"method": "r²SCAN+rVV10", "program": "dft", "energy_above_hull_meV_per_atom": 40, "magnetic_order": "none"}, "notes_on_the_results": {"notes": ["Every transition is moved up by 0.58 eV, which makes the least direct gap 5.31 eV, as in HSE06. That is also its band gap.", "The transition across r²SCAN+rVV10's least direct gap, at Γ, is allowed: its Kane energy 2|p|²/m is 1.19 eV, as a mean over polarisations. Another strong transition lies only 0.09 eV higher, and isn't counted.", "Some polarisation reaches 1 per μm at 5.35 eV, and at 5.77 eV all of them do, a spread of 0.42 eV. The first polarisation lies at 44° from c and the last along b, 90° apart.", "Up to 12 eV, the mean ε₂, smoothed by 0.1 eV, has a peak of 5.8 at 8.6 eV.", "Spin–orbit coupling, which is left out, narrows the least direct gap by 0.14 eV, and may move the onsets by as much."]}, "run_times": {"this_property": ["HSE06 single point with band energies (12 atoms, 16 k-points, bands at 6 k-points): 16 s on 16 vCPUs (Intel Xeon).", "r²SCAN+rVV10 single point with independent-particle optics (12 atoms, 48 k-points, 24-point k-mesh for the optics, 129 bands, k·p interpolation between the k-points): 2.2 min on 4 vCPUs (Intel Xeon).", "r²SCAN+rVV10 single point with independent-particle optics (12 atoms, 48 k-points, 1 k-point for the optics, 51 empty bands): 47 s on 4 vCPUs (Intel Xeon).", "Together these used 16 vCPU-minutes."]}}